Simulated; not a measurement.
{"material": "Al₀.₅₆₂₅Ga₀.₄₃₇₅N/Al₀.₁₈₇₅Ga₀.₈₁₂₅N on AlN(0001)", "family": "junctions of wurtzite nitrides and oxides", "design": {"substrate": "AlN", "face": "0001", "first": "Al0.5625Ga0.4375N", "second": "Al0.1875Ga0.8125N"}, "junction": "Al₀.₅₆₂₅Ga₀.₄₃₇₅N/Al₀.₁₈₇₅Ga₀.₈₁₂₅N on AlN(0001)", "substrate": "AlN", "face": "0001", "method": "VASP. Each layer is strained to the substrate's lattice and relaxed in r²SCAN+rVV10. Its band edges are HSE06's, plus the shift that spin–orbit coupling gives the valence edge in r²SCAN. A superlattice of the two, relaxed in r²SCAN, lines them up. An alloy's conduction edge is the centre of its lowest unfolded valley.", "check_against_measurements": {"summary": "Against ten measured wurtzite junctions, all with GaN or ZnO as one side, changes in the barrier for holes were worse than predicting none. That comes from ScAlN on GaN, which missed a second-hand value (Jin et al., 2020, as quoted by Lonergan et al., 2026) by 0.79 eV. Our DFT code gives the same barrier within 0.01, and the cause is unchecked. Scandium was left out of these rules after that was seen. The other nine missed by 0.07 on average, where their measured barriers average only 0.11 and none is over 0.25, so they miss the bar too. Of four barriers for electrons, two came out at about half the measured value, and one at over twice it. Larger barriers are unchecked, and the gaps weren't scored.", "properties": {"barrier for electrons": {"bar": "missed, with only four measured junctions against the six needed, which were 0.18 eV off on barriers that average 0.33", "least_change_taken_as_resolved": "0.35 eV"}, "barrier for holes": {"bar": "missed, with an error in a change of 0.25 eV, or 0.09 without one junction with scandium, where predicting no change has 0.17 and the bar is half of that", "least_change_taken_as_resolved": "0.35 eV"}}, "failed": {"barrier for holes, counting one junction with scandium, which was then left out of the family": "an error in a change of 0.25 eV, against a bar of 0.09 and 0.17 for predicting no change"}}, "limits": "The atoms are at rest and the interfaces abrupt. Each layer is taken as coherent and uniform, whether or not it could be grown so. This method's gaps are mostly too small, by up to about 0.3 eV in cubic III–V compounds, 0.5 in cubic II–VI ones and 0.9 in ZnO, so it can close a narrow gap that is really open. On this polar face the layers' polarisation gives them fields. The barriers are the steps at the interfaces, without those. An alloy's small cell can split its top valence bands without any strain, which lifts its valence edge. The small cell also mixes the valleys, so the conduction edge can lie 0.3 eV above the cell's lowest level, and is then uncertain by about 0.1. The line-up is the mean over two cuts of the alloy's cell, of which the first is shown.", "definition": "A barrier is the step in energy that a carrier meets in passing from the first layer into the second, as the mean of the superlattice's two interfaces. For electrons it is the second layer's conduction edge less the first's, and for holes the first layer's valence edge less the second's.", "barriers_eV": {"HSE06": {"electrons": -0.473, "holes": -0.372}, "HSE06 with spin–orbit coupling": {"electrons": -0.473, "holes": -0.372}}, "alignment_as_calculated": "of type I, with both carriers in the second layer", "fields_along_0001_in_the_superlattices_layers_MV_per_cm": [1.6, -2.0], "first_layer": {"material": "Al0.5625Ga0.4375N", "cell": "one special quasirandom structure of 32 atoms", "unstrained_a_by_Vegards_law_A": 3.137, "mean_strain_in_plane_percent": -1.12, "strain_along_growth_axis_percent": 0.74, "mean_tensile_stress_in_plane_GPa": -5.2, "mean_bond_lengths_A": {"Al–N": 1.882, "Ga–N": 1.933}, "band_gap_eV": {"HSE06": 4.539, "HSE06 with spin–orbit coupling": 4.539}, "HSE06_valleys_above_conduction_edge_eV": {"Γ": [0.0], "U": [1.28, 1.28, 1.27], "K": [1.61], "M": [2.23, 2.23, 2.22]}, "r2SCAN_splitting_of_top_two_valence_bands_by_strain_and_the_cells_low_symmetry_eV": 0.022, "structure_before_relaxing": {"cell_A": [[6.204, 0.0, 0.0], [-3.102, 5.373, 0.0], [0.0, 0.0, 10.192]], "symbols": ["Al", "N", "Al", "N", "Ga", "N", "Al", "N", "Ga", "N", "Al", "N", "Al", "N", "Ga", "N", "Al", "N", "Ga", "N", "Al", "N", "Ga", "N", "Ga", "N", "Al", "N", "Al", "N", "Ga", "N"], "positions_A": [[-0.0, 1.791, 1.274], [-0.0, 1.791, 3.185], [1.551, 0.895, 3.822], [1.551, 0.895, 0.637], [-0.0, 1.791, 6.37], [-0.0, 1.791, 8.281], [1.551, 0.895, 8.918], [1.551, 0.895, 5.733], [-1.551, 4.477, 1.274], [-1.551, 4.477, 3.185], [-0.0, 3.582, 3.822], [-0.0, 3.582, 0.637], [-1.551, 4.477, 6.37], [-1.551, 4.477, 8.281], [-0.0, 3.582, 8.918], [-0.0, 3.582, 5.733], [3.102, 1.791, 1.274], [3.102, 1.791, 3.185], [4.653, 0.895, 3.822], [4.653, 0.895, 0.637], [3.102, 1.791, 6.37], [3.102, 1.791, 8.281], [4.653, 0.895, 8.918], [4.653, 0.895, 5.733], [1.551, 4.477, 1.274], [1.551, 4.477, 3.185], [3.102, 3.582, 3.822], [3.102, 3.582, 0.637], [1.551, 4.477, 6.37], [1.551, 4.477, 8.281], [3.102, 3.582, 8.918], [3.102, 3.582, 5.733]]}, "structure_after_relaxing": {"cell_A": [[6.204, 0.0, 0.0], [-3.102, 5.373, 0.0], [0.0, 0.0, 10.199]], "symbols": ["Al", "N", "Al", "N", "Ga", "N", "Al", "N", "Ga", "N", "Al", "N", "Al", "N", "Ga", "N", "Al", "N", "Ga", "N", "Al", "N", "Ga", "N", "Ga", "N", "Al", "N", "Al", "N", "Ga", "N"], "positions_A": [[0.009, 1.787, 1.278], [0.037, 1.81, 3.177], [1.554, 0.9, 3.82], [1.554, 0.93, 0.623], [0.01, 1.79, 6.368], [0.034, 1.77, 8.307], [1.557, 0.893, 8.92], [1.587, 0.879, 5.705], [-1.553, 4.483, 1.301], [-1.553, 4.477, 3.256], [-0.002, 3.576, 3.831], [-0.002, 3.547, 0.659], [-1.551, 4.482, 6.342], [-1.552, 4.522, 8.24], [-0.004, 3.59, 8.915], [-0.002, 3.615, 5.72], [3.093, 1.789, 1.28], [3.064, 1.814, 3.172], [4.651, 0.905, 3.825], [4.651, 0.932, 0.688], [3.094, 1.792, 6.359], [3.064, 1.77, 8.247], [4.644, 0.895, 8.926], [4.62, 0.882, 5.769], [1.553, 4.473, 1.301], [1.554, 4.436, 3.245], [3.105, 3.573, 3.841], [3.105, 3.544, 0.649], [1.552, 4.471, 6.342], [1.55, 4.479, 8.228], [3.104, 3.581, 8.904], [3.105, 3.577, 5.741]]}}, "second_layer": {"material": "Al0.1875Ga0.8125N", "cell": "one special quasirandom structure of 32 atoms", "unstrained_a_by_Vegards_law_A": 3.167, "mean_strain_in_plane_percent": -2.05, "strain_along_growth_axis_percent": 1.1, "mean_tensile_stress_in_plane_GPa": -9.9, "mean_bond_lengths_A": {"Al–N": 1.876, "Ga–N": 1.926}, "band_gap_eV": {"HSE06": 3.694, "HSE06 with spin–orbit coupling": 3.693}, "HSE06_valleys_above_conduction_edge_eV": {"Γ": [0.0], "U": [1.72, 1.75, 1.72], "K": [2.28], "M": [2.92, 2.97, 2.92]}, "r2SCAN_splitting_of_top_two_valence_bands_by_strain_and_the_cells_low_symmetry_eV": 0.01, "structure_before_relaxing": {"cell_A": [[6.204, 0.0, 0.0], [-3.102, 5.373, 0.0], [0.0, 0.0, 10.413]], "symbols": ["Al", "N", "Ga", "N", "Ga", "N", "Ga", "N", "Ga", "N", "Ga", "N", "Ga", "N", "Ga", "N", "Al", "N", "Ga", "N", "Ga", "N", "Ga", "N", "Ga", "N", "Al", "N", "Ga", "N", "Ga", "N"], "positions_A": [[-0.0, 1.791, 1.302], [-0.0, 1.791, 3.254], [1.551, 0.895, 3.905], [1.551, 0.895, 0.651], [-0.0, 1.791, 6.508], [-0.0, 1.791, 8.46], [1.551, 0.895, 9.111], [1.551, 0.895, 5.857], [-1.551, 4.477, 1.302], [-1.551, 4.477, 3.254], [-0.0, 3.582, 3.905], [-0.0, 3.582, 0.651], [-1.551, 4.477, 6.508], [-1.551, 4.477, 8.46], [-0.0, 3.582, 9.111], [-0.0, 3.582, 5.857], [3.102, 1.791, 1.302], [3.102, 1.791, 3.254], [4.653, 0.895, 3.905], [4.653, 0.895, 0.651], [3.102, 1.791, 6.508], [3.102, 1.791, 8.46], [4.653, 0.895, 9.111], [4.653, 0.895, 5.857], [1.551, 4.477, 1.302], [1.551, 4.477, 3.254], [3.102, 3.582, 3.905], [3.102, 3.582, 0.651], [1.551, 4.477, 6.508], [1.551, 4.477, 8.46], [3.102, 3.582, 9.111], [3.102, 3.582, 5.857]]}, "structure_after_relaxing": {"cell_A": [[6.204, 0.0, 0.0], [-3.102, 5.373, 0.0], [0.0, 0.0, 10.397]], "symbols": ["Al", "N", "Ga", "N", "Ga", "N", "Ga", "N", "Ga", "N", "Ga", "N", "Ga", "N", "Ga", "N", "Al", "N", "Ga", "N", "Ga", "N", "Ga", "N", "Ga", "N", "Al", "N", "Ga", "N", "Ga", "N"], "positions_A": [[-0.0, 1.789, 1.3], [-0.0, 1.792, 3.18], [1.552, 0.903, 3.887], [1.554, 0.933, 0.688], [0.0, 1.788, 6.511], [-0.0, 1.788, 8.449], [1.553, 0.898, 9.13], [1.551, 0.898, 5.828], [-1.553, 4.476, 1.319], [-1.584, 4.458, 3.262], [-0.0, 3.575, 3.899], [0.0, 3.545, 0.663], [-1.558, 4.475, 6.495], [-1.553, 4.481, 8.443], [-0.0, 3.583, 9.116], [0.0, 3.579, 5.839], [3.102, 1.792, 1.312], [3.102, 1.831, 3.203], [4.652, 0.903, 3.887], [4.65, 0.933, 0.688], [3.102, 1.796, 6.498], [3.102, 1.791, 8.438], [4.651, 0.898, 9.13], [4.653, 0.898, 5.828], [1.553, 4.476, 1.319], [1.585, 4.458, 3.262], [3.102, 3.574, 3.89], [3.102, 3.542, 0.659], [1.558, 4.475, 6.495], [1.553, 4.481, 8.443], [3.102, 3.58, 9.119], [3.102, 3.579, 5.778]]}}, "superlattice_before_relaxing": {"cell_A": [[6.204, 0.0, 0.0], [-3.102, 5.373, 0.0], [0.0, 0.0, 30.894]], "symbols": ["Al", "N", "Al", "N", "Ga", "N", "Al", "N", "Ga", "N", "Al", "N", "Al", "N", "Ga", "N", "Al", "N", "Ga", "N", "Al", "N", "Ga", "N", "Ga", "N", "Al", "N", "Al", "N", "Ga", "N", "Al", "N", "Al", "N", "Ga", "N", "Al", "N", "Al", "N", "Ga", "N", "Ga", "N", "Al", "N", "Al", "N", "Ga", "N", "Ga", "N", "Ga", "N", "Ga", "N", "Ga", "N", "Ga", "N", "Ga", "N", "Al", "N", "Ga", "N", "Ga", "N", "Ga", "N", "Ga", "N", "Al", "N", "Ga", "N", "Ga", "N", "Al", "N", "Ga", "N", "Ga", "N", "Ga", "N", "Al", "N", "Ga", "N", "Ga", "N", "Al", "N"], "positions_A": [[0.009, 1.787, 1.278], [0.037, 1.81, 3.177], [1.554, 0.9, 3.82], [1.554, 0.93, 0.623], [0.01, 1.79, 6.368], [0.034, 1.77, 8.307], [1.557, 0.893, 8.92], [1.587, 0.879, 5.705], [-1.553, 4.483, 1.301], [-1.553, 4.477, 3.256], [-0.002, 3.576, 3.831], [-0.002, 3.547, 0.659], [-1.551, 4.482, 6.342], [-1.552, 4.522, 8.24], [-0.004, 3.59, 8.915], [-0.002, 3.615, 5.72], [3.093, 1.789, 1.28], [3.064, 1.814, 3.172], [4.651, 0.905, 3.825], [4.651, 0.932, 0.688], [3.094, 1.792, 6.359], [3.064, 1.77, 8.247], [4.644, 0.895, 8.926], [4.62, 0.882, 5.769], [1.553, 4.473, 1.301], [1.554, 4.436, 3.245], [3.105, 3.573, 3.841], [3.105, 3.544, 0.649], [1.552, 4.471, 6.342], [1.55, 4.479, 8.228], [3.104, 3.581, 8.904], [3.105, 3.577, 5.741], [0.009, 1.787, 11.476], [0.037, 1.81, 13.376], [1.554, 0.9, 14.019], [1.554, 0.93, 10.822], [-1.553, 4.483, 11.499], [-1.553, 4.477, 13.455], [-0.002, 3.576, 14.03], [-0.002, 3.547, 10.858], [3.093, 1.789, 11.479], [3.064, 1.814, 13.371], [4.651, 0.905, 14.024], [4.651, 0.932, 10.887], [1.553, 4.473, 11.5], [1.554, 4.436, 13.443], [3.105, 3.573, 14.04], [3.105, 3.544, 10.848], [-0.0, 1.789, 16.598], [-0.0, 1.792, 18.478], [1.552, 0.903, 19.185], [1.554, 0.933, 15.986], [0.0, 1.788, 21.809], [-0.0, 1.788, 23.747], [1.553, 0.898, 24.428], [1.551, 0.898, 21.126], [-1.553, 4.476, 16.617], [-1.584, 4.458, 18.56], [-0.0, 3.575, 19.197], [0.0, 3.545, 15.961], [-1.558, 4.475, 21.793], [-1.553, 4.481, 23.741], [-0.0, 3.583, 24.414], [0.0, 3.579, 21.137], [3.102, 1.792, 16.61], [3.102, 1.831, 18.501], [4.652, 0.903, 19.185], [4.65, 0.933, 15.986], [3.102, 1.796, 21.796], [3.102, 1.791, 23.736], [4.651, 0.898, 24.428], [4.653, 0.898, 21.126], [1.553, 4.476, 16.617], [1.585, 4.458, 18.56], [3.102, 3.574, 19.188], [3.102, 3.542, 15.957], [1.558, 4.475, 21.793], [1.553, 4.481, 23.741], [3.102, 3.58, 24.417], [3.102, 3.579, 21.076], [-0.0, 1.789, 26.996], [-0.0, 1.792, 28.876], [1.552, 0.903, 29.582], [1.554, 0.933, 26.384], [-1.553, 4.476, 27.015], [-1.584, 4.458, 28.957], [-0.0, 3.575, 29.595], [0.0, 3.545, 26.359], [3.102, 1.792, 27.008], [3.102, 1.831, 28.898], [4.652, 0.903, 29.582], [4.65, 0.933, 26.384], [1.553, 4.476, 27.015], [1.585, 4.458, 28.957], [3.102, 3.574, 29.585], [3.102, 3.542, 26.354]]}, "superlattice_after_relaxing": {"cell_A": [[6.204, 0.0, 0.0], [-3.102, 5.373, 0.0], [0.0, 0.0, 30.894]], "symbols": ["Al", "N", "Al", "N", "Ga", "N", "Al", "N", "Ga", "N", "Al", "N", "Al", "N", "Ga", "N", "Al", "N", "Ga", "N", "Al", "N", "Ga", "N", "Ga", "N", "Al", "N", "Al", "N", "Ga", "N", "Al", "N", "Al", "N", "Ga", "N", "Al", "N", "Al", "N", "Ga", "N", "Ga", "N", "Al", "N", "Al", "N", "Ga", "N", "Ga", "N", "Ga", "N", "Ga", "N", "Ga", "N", "Ga", "N", "Ga", "N", "Al", "N", "Ga", "N", "Ga", "N", "Ga", "N", "Ga", "N", "Al", "N", "Ga", "N", "Ga", "N", "Al", "N", "Ga", "N", "Ga", "N", "Ga", "N", "Al", "N", "Ga", "N", "Ga", "N", "Al", "N"], "positions_A": [[0.003, 1.787, 1.29], [0.034, 1.811, 3.181], [1.555, 0.899, 3.812], [1.55, 0.933, 0.661], [0.01, 1.792, 6.369], [0.034, 1.773, 8.31], [1.557, 0.895, 8.925], [1.587, 0.88, 5.7], [-1.56, 4.47, 1.283], [-1.555, 4.474, 3.243], [-0.002, 3.579, 3.826], [-0.002, 3.537, 0.647], [-1.55, 4.484, 6.343], [-1.551, 4.524, 8.242], [-0.004, 3.592, 8.925], [-0.001, 3.618, 5.716], [3.099, 1.796, 1.273], [3.067, 1.817, 3.165], [4.649, 0.902, 3.824], [4.654, 0.935, 0.671], [3.093, 1.793, 6.36], [3.064, 1.772, 8.249], [4.644, 0.897, 8.934], [4.619, 0.882, 5.768], [1.56, 4.468, 1.277], [1.556, 4.435, 3.226], [3.104, 3.575, 3.84], [3.104, 3.536, 0.583], [1.551, 4.472, 6.347], [1.55, 4.481, 8.232], [3.104, 3.583, 8.911], [3.104, 3.579, 5.739], [0.01, 1.788, 11.487], [0.038, 1.809, 13.384], [1.552, 0.906, 14.048], [1.554, 0.933, 10.826], [-1.552, 4.489, 11.516], [-1.551, 4.483, 13.475], [-0.001, 3.573, 14.046], [-0.003, 3.55, 10.869], [3.093, 1.789, 11.491], [3.063, 1.81, 13.383], [4.652, 0.908, 14.051], [4.651, 0.935, 10.894], [1.552, 4.478, 11.515], [1.551, 4.442, 13.46], [3.103, 3.572, 14.045], [3.105, 3.547, 10.859], [0.006, 1.791, 16.589], [0.003, 1.791, 18.473], [1.552, 0.9, 19.177], [1.553, 0.936, 15.947], [-0.0, 1.788, 21.805], [0.0, 1.788, 23.75], [1.554, 0.897, 24.428], [1.551, 0.897, 21.125], [-1.553, 4.475, 16.594], [-1.585, 4.457, 18.546], [-0.001, 3.574, 19.187], [-0.001, 3.539, 15.931], [-1.558, 4.474, 21.789], [-1.553, 4.48, 23.744], [0.001, 3.583, 24.415], [-0.0, 3.578, 21.133], [3.096, 1.794, 16.6], [3.099, 1.831, 18.495], [4.653, 0.902, 19.17], [4.651, 0.934, 16.003], [3.103, 1.796, 21.789], [3.102, 1.791, 23.737], [4.651, 0.897, 24.427], [4.654, 0.898, 21.12], [1.554, 4.467, 16.603], [1.585, 4.454, 18.552], [3.103, 3.573, 19.177], [3.103, 3.536, 15.925], [1.559, 4.475, 21.786], [1.554, 4.48, 23.741], [3.102, 3.58, 24.418], [3.103, 3.578, 21.071], [-0.0, 1.788, 26.997], [-0.001, 1.787, 28.882], [1.551, 0.905, 29.598], [1.554, 0.933, 26.389], [-1.553, 4.477, 27.022], [-1.585, 4.46, 28.972], [-0.001, 3.571, 29.599], [0.0, 3.546, 26.368], [3.102, 1.79, 27.01], [3.103, 1.828, 28.905], [4.653, 0.906, 29.601], [4.65, 0.932, 26.389], [1.553, 4.478, 27.023], [1.584, 4.461, 28.975], [3.103, 3.57, 29.589], [3.102, 3.542, 26.364]]}, "run_times": ["r²SCAN+rVV10 relaxation of a strained layer in VASP, 2 runs (32 atoms): 714 to 1,366 s each on 16 vCPUs (AMD EPYC).", "r²SCAN and HSE06 levels of a strained layer in VASP, 2 runs (32 atoms): 1,577 to 1,935 s each on 16 vCPUs (Intel Xeon).", "r²SCAN levels of a strained layer, without and with spin–orbit coupling, in VASP, 2 runs (32 atoms): 665 to 1,033 s each on 16 vCPUs (AMD EPYC, Intel Xeon).", "r²SCAN relaxation of the superlattice in VASP, 2 runs (96 atoms): 938 to 1,143 s each on 60 vCPUs (AMD EPYC, Intel Xeon)."]}